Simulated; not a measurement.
{"formula": "Sc2Hf2BiSb", "space_group": "I4mm", "property": "electric field gradients and quadrupole couplings", "method": {"name": "r²SCAN", "program": "dft", "known_error": "In our tests on 74 crystals, 83 quadrupole couplings of various elements lay typically 10% from the measured ones, and within 25% four times in five, though small ones can be far off."}, "notes": ["The gradients are for atoms at rest. Vzz is the tensor's principal value of largest size. A coupling is the size of eQVzz/h, for the isotope's tabulated quadrupole moment Q (Stone, IAEA, INDC(NDS)-0833, 2021, and for Bi arXiv:2503.19488). A site's number counts its element's sites in the structure's order. The gradients are calculated with harder PAW data than usual, which can change the gradients at elements other than Bi by about a tenth.", "Spin–orbit coupling is left out, which can move the gradients at and beside Hf, Bi and Sb. In our tests it moved some heavy elements' by next to nothing, and Bi's in Bi₂Se₃ by over half."], "caution": "Some of these results are doubtful; see the notes after them.", "structure": {"cell": {"a": 4.183, "c": 15.956}, "sites": [["Sc", "2a", 0, 0, 0], ["Sc", "2a", 0, 0, 0.3446], ["Hf", "4b", 0, 0.5, 0.1672], ["Bi", "2a", 0, 0, 0.8115], ["Sb", "2a", 0, 0, 0.5299]], "relaxed_in": "r²SCAN", "starting_structure": "a calculated one from the Open Quantum Materials Database"}, "values": {"sites": {"Sc1": {"Vzz_1e21_V_per_m2": -2.86, "asymmetry": 0.0, "isotope": "45Sc", "quadrupole_coupling_size_MHz": 15.2, "highest_NQR_line_MHz": 3.26}, "Sc2": {"Vzz_1e21_V_per_m2": -3.3, "asymmetry": 0.0, "isotope": "45Sc", "quadrupole_coupling_size_MHz": 17.6, "highest_NQR_line_MHz": 3.76}, "Hf": {"Vzz_1e21_V_per_m2": -12.6, "asymmetry": 0.25, "isotope": "177Hf", "quadrupole_coupling_size_MHz": 1028, "highest_NQR_line_MHz": 219}, "Bi": {"Vzz_1e21_V_per_m2": 5.54, "asymmetry": 0.0, "Vzz_axis": "along c (towards a neighbouring Sc)", "isotope": "209Bi", "quadrupole_coupling_size_MHz": 56.5, "highest_NQR_line_MHz": 9.42}, "Sb": {"Vzz_1e21_V_per_m2": -1.32, "asymmetry": 0.0, "isotope": "121Sb", "quadrupole_coupling_size_MHz": 17.4, "highest_NQR_line_MHz": 5.21}}}, "ground_state": {"method": "r²SCAN", "program": "dft", "energy_above_hull_meV_per_atom": 84, "magnetic_order": "none"}, "notes_on_the_results": {"notes": ["By Löwdin's projections, Bi's p orbital along the axis of Vzz holds 1.30 electrons, and the two across it 1.30 each on average. These counts move charge from anions to cations, so they compare only between sites with like neighbours, and to about 0.03 electron. In our tests an imbalance of under 0.2 electron followed the gradient poorly.", "At Sc1, Sc2, Hf and Sb, a coarser mesh of k-points may change the gradient by up to a quarter, or by 0.04 × 10²¹ V/m² where it is small."]}, "run_times": {"this_property": ["r²SCAN single point with electric field gradients (6 atoms, 3,087 k-points, 800 eV cutoff): 59 s on 16 vCPUs (AMD EPYC).", "r²SCAN single point with electric field gradients (6 atoms, 1,600 k-points, 800 eV cutoff): 1.8 min on 4 vCPUs (AMD EPYC).", "r²SCAN single point (6 atoms, 800 k-points): 32 s on 4 vCPUs (AMD EPYC).", "Together these used 25 vCPU-minutes."]}}